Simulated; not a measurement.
{"formula": "Li2CrZrS4", "space_group": "P2/m", "property": "relaxed structure and formation energy", "method": {"name": "r²SCAN", "program": "dft", "known_error": "On magnetic metals in our tests, it missed measured formation enthalpies by 0.08 eV per atom and volumes by 2% on average. Its competing phases and elements may have used any of our builds. Put on one zero, their energies agreed within 0.13 meV per atom in nine of ten, but about one magnetic run in fifty ended in another state."}, "notes": ["A learned potential took the relaxation's first steps, and DFT finished it. No distortion of lower symmetry was looked for, except any that an order of spins or orbitals brings, so the crystal may be unstable against one.", "The hull is built from a list of measured and predicted phases of these elements, in the same method. Most of those were relaxed by a learned potential and then loosely by DFT, which in a few left the potential's cell as it was.", "In our tests the cohesive energies of 22 transition metals missed by 0.4 eV per atom on average, and a compound carries its elements' errors in proportion.", "The states at the Fermi level are averaged over about 0.1 eV.", "A label such as Li1 counts that element's sites, in the structure's order.", "The formation energy is relative to bcc Li, antiferromagnetic bcc Cr, ω-Zr (lower in r²SCAN than its usual form) and orthorhombic S₈.", "Our list of phases has no other structure of this formula, so none was compared.", "Without a U, r²SCAN can turn an insulating sulfide or selenide with moments into a metal, as r²SCAN did GaV₄S₈ in our tests, though most such metals had no gap in HSE06 either.", "r²SCAN can give a metal moments that are too large, or that the real one lacks, and can choose the wrong order."], "values": {"formation_energy_eV_per_atom": -1.497, "energy_above_hull_meV_per_atom": 39, "cohesive_energy_eV_per_atom": 4.52, "band_gap_eV": 0.0, "states_at_fermi_level_per_eV_per_atom": 0.37, "unenhanced_sommerfeld_coefficient_mJ_per_K2_per_mol_of_atoms": 0.88, "density_g_per_cm3": 3.43, "volume_Å3_per_atom": 17.25, "magnetic_order": "ferromagnetic", "kind_of_order_is_decided_in_this_method": true, "net_moment_μB_per_formula_unit": 3.61, "dimensions_of_bonding": 3, "is_polar": false, "nearest_neighbours_Å": {"Cr–S": 2.46, "Zr–S": 2.54, "Li–S": 2.58}, "neighbours": {"Li1": "6 S (2 at 2.58 and 4 at 2.60 Å) [LiS₆ octahedron, angles 85 to 95°]", "Li2": "6 S at 2.66 Å [LiS₆ octahedron, angles 86 to 94°]", "Cr": "6 S (2 at 2.46 and 4 at 2.53 Å) [CrS₆ octahedron]", "Zr": "6 S (2 at 2.54 and 4 at 2.59 Å) [ZrS₆ octahedron]", "S1": "2 Cr at 2.53 Å, 1 Zr at 2.54 Å and 3 Li (1 at 2.58 and 2 at 2.66 Å)", "S2": "1 Cr at 2.46 Å, 2 Zr at 2.59 Å and 3 Li (2 at 2.60 and 1 at 2.66 Å)"}, "shortest_distances_of_other_pairs_Å": {"Li–Li": 3.61, "Cr–Zr": 3.61, "Cr–Cr": 3.64, "Zr–Zr": 3.64, "Li–Cr": 3.68, "Li–Zr": 3.68}, "lowest_mixture_of_other_formulas": [{"formula": "LiCrS2", "space_group": "P-3m1", "share_of_atoms": 0.5, "formation_energy_eV_per_atom": -1.299, "structure_is_from": "the Materials Project"}, {"formula": "LiZrS2", "space_group": "P6_3/mmc", "share_of_atoms": 0.5, "formation_energy_eV_per_atom": -1.772, "structure_is_from": "Alexandria"}], "energy_above_that_mixture_meV_per_atom": 39}, "structure": {"cell": {"a": 6.236, "b": 3.642, "c": 6.4, "beta": 108.32}, "sites": [["Li", "1a", 0, 0, 0], ["Li", "1e", 0.5, 0.5, 0], ["Cr", "1f", 0, 0.5, 0.5], ["Zr", "1g", 0.5, 0, 0.5], ["S", "2m", 0.2403, 0, 0.7364], ["S", "2n", 0.2409, 0.5, 0.2607]], "relaxed_in": "r²SCAN", "before_relaxation": {"source": "a calculated one from the Alexandria database", "space_group": "P2/m", "cell": {"a": 6.163, "b": 3.595, "c": 6.474, "beta": 108.4}, "sites": [["Li", "1a", 0, 0, 0], ["Li", "1e", 0.5, 0.5, 0], ["Cr", "1f", 0, 0.5, 0.5], ["Zr", "1g", 0.5, 0, 0.5], ["S", "2m", 0.2309, 0, 0.7337], ["S", "2n", 0.2395, 0.5, 0.256]]}}, "notes_on_the_results": {"notes": ["Through its 6 S, Li1 shares edges with 6 Li, 4 Cr and 2 Zr, and corners with 6 Zr. Through its 6 S, Li2 shares edges with 6 Li, 2 Cr and 4 Zr, and corners with 6 Cr. Through its 6 S, Cr shares edges with 6 Li, 2 Cr and 4 Zr, and corners with 6 Li. Through its 6 S, Zr shares edges with 6 Li, 4 Cr and 2 Zr, and corners with 6 Li."]}, "run_times": {"relaxation_and_ground_state": ["The learned potential PET-OMat, first guess at the structure, which DFT may not use (8 atoms): 9 s on 4 vCPUs (AMD EPYC).", "r²SCAN single point (8 atoms, 80 k-points, spin-polarised): 15 s on 4 vCPUs (Intel Xeon).", "r²SCAN single point, 20 runs (spin-polarised): from 8 s (8 atoms, 336 k-points, light settings) to 71 s (32 atoms, 168 k-points) on 16 vCPUs (Intel Xeon), summing to 6.8 min.", "r²SCAN relaxation, 3 runs (spin-polarised): from 23 s (8 atoms, 300 k-points, 9 steps) to 86 s (32 atoms, 80 k-points, 5 steps) on 16 vCPUs (Intel Xeon), summing to 2.6 min.", "r²SCAN single point with band energies (8 atoms, 672 k-points, bands at 446 k-points, spin-polarised): 22 s on 16 vCPUs (Intel Xeon).", "Together these used 2.6 vCPU-hours."]}}